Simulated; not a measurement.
{"formula": "K3Sr2NpSe6", "space_group": "C2/m", "property": "relaxed structure and formation energy", "method": {"name": "r²SCAN+rVV10", "program": "dft", "known_error": "On compounds of Pa to Cm in our tests, with or without rVV10, it missed over 50 measured formation enthalpies by 0.07 to 0.08 eV per atom and 147 volumes by 2.2% on average."}, "notes": ["A learned potential took the relaxation's first steps, and DFT finished it. No distortion of lower symmetry was looked for, except any that an order of spins or orbitals brings, so the crystal may be unstable against one.", "In our tests the cohesive energies of Th to Cm missed by up to 1 eV per atom.", "A label such as K1 counts that element's sites, in the structure's order.", "The formation energy is relative to bcc K, fcc Sr (ferromagnetic in r²SCAN+rVV10, unlike the real metal; the moments lower that metal by about 8 meV per Sr atom), α-Np and trigonal Se.", "A partly filled 5f shell has several states in r²SCAN, and a calculation can end in one that is up to 0.1 eV per atom above the lowest, with another gap and another ranking of the magnetic orders.", "The moments on neptunium are the spins alone, without the orbital moment, which opposes the spin and is usually as large or larger. The real moments on neptunium, and their order, may be quite different, or they may vanish.", "Neptunium has no stable isotope, so this crystal is radioactive.", "r²SCAN+rVV10 can choose the wrong magnetic order, or give one to a crystal that really has none."], "values": {"formation_energy_eV_per_atom": -1.771, "cohesive_energy_eV_per_atom": 4.09, "band_gap_eV": 0.76, "gap_is_direct": false, "least_direct_gap_eV": 0.84, "density_g_per_cm3": 4.48, "volume_Å3_per_atom": 31.02, "magnetic_order": "antiferromagnetic", "kind_of_order_is_decided_in_this_method": true, "net_moment_μB_per_formula_unit": 0.0, "dimensions_of_bonding": 3, "is_polar": false, "nearest_neighbours_Å": {"Np–Se": 2.78, "Sr–Se": 3.09, "K–Se": 3.23}, "neighbours": {"K1": "6 Se (4 at 3.23 and 2 at 3.52 Å) [KSe₆ octahedron, angles 75 to 105°]", "K2": "6 Se (2 at 3.25, 2 at 3.29 and 2 at 3.44 Å) [KSe₆ octahedron, angles 75 to 100°]", "Sr": "6 Se (4 at 3.09 and 2 at 3.10 Å) [SrSe₆ octahedron, angles 79 to 96°]", "Np": "6 Se (2 at 2.78 and 4 at 2.80 Å) [NpSe₆ octahedron]", "Se1": "1 Np at 2.78 Å, 2 Sr at 3.09 Å and 3 K (2 at 3.29 and 1 at 3.52 Å)", "Se2": "1 Np at 2.80 Å, 2 Sr at 3.09 and 3.10 Å and 3 K (1 at 3.23, 1 at 3.25 and 1 at 3.44 Å)"}}, "structure": {"cell": {"a": 7.6, "b": 13.061, "c": 7.908, "beta": 108.51}, "sites": [["K", "2a", 0, 0, 0], ["K", "4g", 0, 0.3272, 0], ["Sr", "4h", 0, 0.1666, 0.5], ["Np", "2d", 0, 0.5, 0.5], ["Se", "4i", 0.2695, 0, 0.7117], ["Se", "8j", 0.2239, 0.3488, 0.7132]], "relaxed_in": "r²SCAN+rVV10", "before_relaxation": {"source": "a calculated one from the Alexandria database", "space_group": "C2/m", "cell": {"a": 7.645, "b": 13.235, "c": 8.06, "beta": 108.62}, "sites": [["K", "2a", 0, 0, 0], ["K", "4g", 0, 0.3289, 0], ["Sr", "4h", 0, 0.1665, 0.5], ["Np", "2d", 0, 0.5, 0.5], ["Se", "4i", 0.2708, 0, 0.7085], ["Se", "8j", 0.2207, 0.3493, 0.7099]]}}, "notes_on_the_results": {"notes": ["Through its 6 Se, Sr shares edges with 3 Sr and 3 Np. Through its 6 Se, Np shares edges with 6 Sr. That count leaves out K.", "No energy above the hull was calculated in this method.", "Its gap is called direct or indirect in the zone of the magnetic cell, which is twice as large as the crystal's primitive cell and folds its bands. r²SCAN puts the filled 5f levels of neptunium too high and the empty ones too low, so the real gap may be much wider than r²SCAN's.", "The f electrons can settle in several states here, and a plain start needn't reach the lowest. So after a first relaxation and search of the magnetic orders, the DFT code searched for it, on coarse settings and with no symmetry imposed. The r²SCAN+rVV10 structure and order were then found again, starting from that search's orbitals. A lower state may still exist, as in a larger cell. Each search of the orbitals was also tried with a negligible U, of 10⁻⁶ eV, which can change where it ends. The crystal isn't compared with competing phases, since their orbitals weren't searched in that way. The ground state wasn't run with spin–orbit coupling."]}, "run_times": {"relaxation_and_ground_state": ["The learned potential PET-OMat, first guess at the structure, which DFT may not use (12 atoms): 10 s on 4 vCPUs (AMD EPYC).", "r²SCAN+rVV10 single point, 23 runs: from 27 s (12 atoms, 32 k-points, light settings) to 31 min (24 atoms, 72 k-points, spin-polarised) on 4 vCPUs (Intel Xeon), summing to 97 min.", "r²SCAN+rVV10 single point, 12 runs (spin-polarised): from 21 s (24 atoms, 21 k-points, light settings) to 1.9 min (24 atoms, 72 k-points) on 16 vCPUs, summing to 12 min.", "r²SCAN+rVV10 relaxation, 4 runs (spin-polarised): from 3.0 min (12 atoms, 60 k-points, 5 steps) to 5.9 min (24 atoms, 72 k-points, 4 steps) on 16 vCPUs (Intel Xeon), summing to 16 min.", "r²SCAN+rVV10 relaxation (12 atoms, 60 k-points, spin-polarised, 4 steps): 5.0 min on 4 vCPUs (Intel Xeon).", "r²SCAN+rVV10 search for the lowest filling of the orbitals, 6 runs (spin-polarised, light settings): from 44 s (12 atoms, 8 k-points) to 3.3 min (24 atoms, 4 k-points) on 4 vCPUs (Intel Xeon), summing to 13 min.", "r²SCAN+rVV10 single point with band energies, 2 runs (24 atoms, 72 k-points, spin-polarised): 3.3 min (bands at 45 k-points) and 3.4 min (bands at 68 k-points) on 16 vCPUs (Intel Xeon).", "Together these used 17 vCPU-hours."]}}